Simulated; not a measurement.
{"formula": "Mg2Ir3Sn", "space_group": "R-3m", "property": "relaxed structure and formation energy", "method": {"name": "r²SCAN", "program": "dft", "known_error": "On alloys and other crystals with few anions or none in our tests, it missed measured formation enthalpies by 0.05 eV per atom and volumes by 1.5% on average. Its competing phases and elements may have used any of our builds. Put on one zero, their energies agreed within 0.13 meV per atom in nine of ten, but about one magnetic run in fifty ended in another state."}, "notes": ["A learned potential took the relaxation's first steps, and DFT finished it. No distortion of lower symmetry was looked for, except any that an order of spins or orbitals brings, so the crystal may be unstable against one.", "The values with spin–orbit coupling rest on a further run, with no atom moved and the spins started along c. All the others leave it out.", "The hull is built from a list of measured and predicted phases of these elements, in the same method. Most of those were relaxed by a learned potential and then loosely by DFT, which in a few left the potential's cell as it was.", "In our tests the cohesive energies of 22 transition metals missed by 0.4 eV per atom on average, and a compound carries its elements' errors in proportion.", "The states at the Fermi level are averaged over about 0.1 eV.", "The formation energy is relative to hcp Mg, fcc Ir and grey Sn.", "r²SCAN puts grey tin, the reference for Sn, about 0.1 eV per atom too far below white tin, the metal (against the real difference in Mehl et al., arXiv:2010.07168). So a metal's formation energy can be about 0.1 eV too high for each Sn atom, as our fit to measured intermetallics also finds, with a wide scatter. That changes its energy above the hull only where elemental Sn is a competing phase."], "caution": "Some of these results are doubtful; see the notes after them.", "values": {"formation_energy_eV_per_atom": -0.192, "energy_above_hull_meV_per_atom": 235, "cohesive_energy_eV_per_atom": 4.87, "band_gap_eV": 0.0, "states_at_fermi_level_per_eV_per_atom": 0.61, "unenhanced_sommerfeld_coefficient_mJ_per_K2_per_mol_of_atoms": 1.44, "density_g_per_cm3": 11.73, "volume_Å3_per_atom": 17.55, "magnetic_order": "ferromagnetic", "kind_of_order_is_decided_in_this_method": true, "net_moment_μB_per_formula_unit": 0.78, "formation_energy_with_spin_orbit_eV_per_atom": -0.197, "band_gap_with_spin_orbit_eV": 0.0, "states_at_fermi_level_with_spin_orbit_per_eV_per_atom": 0.65, "dimensions_of_bonding": 3, "is_polar": false, "nearest_neighbours_Å": {"Ir–Sn": 2.6, "Mg–Mg": 3.0}, "neighbours": {"Mg": "4 Mg (1 at 3.00 and 3 at 3.33 Å), 9 Ir (3 at 3.08 and 6 at 3.09 Å) and 3 Sn at 3.17 Å", "Ir": "2 Sn at 2.60 Å, 4 Ir at 2.70 Å and 6 Mg (2 at 3.08 and 4 at 3.09 Å)", "Sn": "6 Ir at 2.60 Å and 6 Mg at 3.17 Å [icosahedron]"}, "lowest_mixture_of_other_formulas": [{"formula": "MgIr2Sn", "space_group": "Fm-3m", "share_of_atoms": 0.533, "formation_energy_eV_per_atom": -0.365, "structure_is_from": "the Materials Project"}, {"formula": "Mg2Ir3", "space_group": "C2/m", "share_of_atoms": 0.333, "formation_energy_eV_per_atom": -0.377, "structure_is_from": "the Materials Project"}, {"formula": "Mg2IrSn", "space_group": "P6_3/mmc", "share_of_atoms": 0.133, "formation_energy_eV_per_atom": -0.452, "structure_is_from": "OQMD"}], "energy_above_that_mixture_meV_per_atom": 189}, "structure": {"cell": {"a": 5.406, "c": 12.481}, "sites": [["Mg", "6c", 0, 0, 0.3799], ["Ir", "9d", 0.5, 0, 0.5], ["Sn", "3a", 0, 0, 0]], "relaxed_in": "r²SCAN", "before_relaxation": {"source": "a guess, made by putting other elements into a known structure and scaling its cell", "space_group": "R-3m", "cell": {"a": 5.568, "c": 11.641}, "sites": [["Mg", "6c", 0, 0, 0.3751], ["Ir", "9d", 0.5, 0, 0.5], ["Sn", "3a", 0, 0, 0]]}}, "notes_on_the_results": {"notes": ["The crystal lies 235 meV per atom above another structure of this formula, one built by analogy with a form of Mg₂Rh₃Sn, in space group P-3m1. That structure has a formation energy of −0.427 eV per atom and 15.3 Å³ per atom, and is listed with 6 atoms in its primitive cell. On its own mesh of k-points, that structure's gap is zero in r²SCAN.", "DFT often gives a metal weak moments that the real one lacks, so this one's may not be real."]}, "run_times": {"relaxation_and_ground_state": ["The learned potential PET-MAD, first guess at the structure, which DFT may not use (6 atoms): 12 s on 4 vCPUs (AMD EPYC).", "r²SCAN single point, 8 runs: from 10 s (6 atoms, 7×7×7 k-mesh, spin-polarised, light settings) to 23 s (6 atoms, 1,024 k-points, spin-polarised) on 4 vCPUs (Intel Xeon), summing to 2.0 min.", "r²SCAN single point, 4 runs (12 atoms, spin-polarised): from 9 s (216 k-points, light settings) to 17 s (200 k-points, light settings) on 16 vCPUs, summing to 53 s.", "r²SCAN relaxation, 3 runs (spin-polarised): from 7 s (6 atoms, 7×7×7 k-mesh, 5 steps) to 22 s (12 atoms, 512 k-points, 3 steps) on 16 vCPUs (Intel Xeon), summing to 40 s.", "r²SCAN single point with band energies (6 atoms, 1,024 k-points, bands at 247 k-points, spin-polarised): 17 s on 16 vCPUs (Intel Xeon).", "r²SCAN single point with density of states (6 atoms, 243 k-points, 1,944-point k-mesh for the density of states, spin-polarised): 9 s on 16 vCPUs (Intel Xeon).", "r²SCAN+SOC single point with density of states (6 atoms, 243 k-points, 1,944-point k-mesh for the density of states): 39 s on 16 vCPUs (Intel Xeon).", "Together these used 51 vCPU-minutes."]}}